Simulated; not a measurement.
{"material": "amorphous Al₇₃Si₂₇ oxide", "nominal_atomic_percent": {"Al": 27.7, "O": 62.05, "Si": 10.25}, "how_its_cells_were_made": "The learned potential PET-MAD-S 1.6 cooled 6 melts of about 101 atoms (starting temperature 3500 to 4100 K) at 77 to 90 K/ps, with its pressure corrected to DFT's, to 45% of their starting temperature, and then to 300 K in a few ps. VASP, in r²SCAN+rVV10 without spin, then relaxed each glass's atoms and volume at 0 K. Springs kept the hot anions from pairing. So fast a quench leaves more disorder than a real glass has, and the composition may really crystallise or unmix.", "cell": "Number 1 of 6. One cell's values scatter about the glass's.", "atoms_in_the_cell": {"Al": 28, "O": 62, "Si": 10}, "structure": {"method": "A learned potential's quench, last relaxed in r²SCAN+rVV10 by our DFT code.", "cubic_cell_side_angstrom": 10.296, "positions_angstrom": {"Al": [[7.61, 4.34, 9.18], [9.61, 5.82, 7.89], [6.54, 9.83, 8.0], [5.01, 5.87, 5.2], [9.98, 0.21, 4.55], [2.49, 2.94, 7.51], [5.02, 8.5, 0.1], [4.8, 4.88, 8.3], [9.67, 9.25, 8.52], [6.28, 2.39, 1.51], [1.62, 7.0, 1.41], [9.99, 3.26, 5.79], [7.6, 0.22, 10.23], [5.04, 2.85, 4.31], [1.07, 0.6, 7.2], [4.34, 10.24, 2.66], [4.22, 7.95, 7.27], [1.57, 4.29, 10.29], [9.09, 5.93, 0.74], [7.52, 7.8, 6.54], [9.66, 8.94, 1.51], [3.5, 4.33, 1.99], [8.2, 2.28, 3.94], [2.5, 9.42, 9.86], [7.69, 6.85, 3.39], [5.69, 2.16, 8.38], [1.1, 8.17, 6.65], [7.14, 4.42, 6.25]], "O": [[2.71, 0.11, 3.31], [2.72, 1.23, 6.94], [9.05, 9.44, 10.21], [10.05, 7.57, 7.73], [5.29, 2.33, 10.15], [9.11, 3.65, 8.35], [4.18, 3.2, 8.05], [10.15, 5.03, 6.24], [4.51, 1.36, 5.01], [5.23, 4.46, 1.72], [9.89, 0.81, 8.23], [3.03, 0.85, 9.81], [4.0, 8.58, 8.95], [8.17, 9.18, 7.52], [10.13, 7.2, 1.31], [7.17, 1.13, 8.75], [6.04, 5.23, 9.66], [5.24, 0.7, 7.38], [1.23, 9.57, 0.99], [0.53, 9.8, 5.92], [9.11, 5.98, 3.86], [2.45, 7.19, 7.38], [1.33, 9.45, 8.31], [8.22, 3.32, 5.45], [6.56, 3.75, 7.83], [7.51, 5.99, 1.63], [0.74, 7.28, 5.2], [1.09, 4.79, 4.1], [5.18, 7.05, 1.01], [4.54, 1.59, 1.95], [2.56, 4.0, 6.14], [3.42, 5.99, 4.56], [7.29, 0.97, 1.42], [2.07, 7.55, 10.07], [0.89, 5.54, 8.96], [0.64, 2.44, 7.02], [9.74, 2.01, 0.02], [2.21, 5.37, 1.39], [2.12, 7.88, 2.77], [5.77, 9.65, 3.47], [5.94, 8.42, 7.03], [9.09, 2.82, 2.58], [6.43, 9.26, 9.74], [8.05, 8.55, 2.46], [2.88, 3.15, 0.81], [5.58, 4.16, 5.4], [6.21, 6.4, 4.13], [8.18, 0.43, 4.2], [8.56, 5.87, 9.38], [3.59, 9.23, 6.16], [3.47, 3.63, 3.64], [10.09, 1.93, 4.66], [4.84, 6.15, 6.99], [7.83, 6.02, 6.79], [7.63, 3.49, 0.51], [0.12, 9.64, 3.08], [1.41, 3.01, 9.06], [3.96, 9.4, 1.15], [10.11, 4.42, 0.8], [3.33, 5.38, 9.18], [6.5, 2.63, 3.33], [7.76, 8.29, 4.83]], "Si": [[9.15, 3.08, 1.05], [5.99, 5.7, 0.96], [10.13, 2.39, 8.71], [0.09, 5.91, 4.81], [2.21, 6.5, 8.83], [2.6, 4.63, 4.7], [3.82, 1.85, 0.45], [1.72, 9.42, 2.58], [4.03, 0.48, 6.27], [7.32, 9.42, 3.7]]}}, "density": {"method": "The volume that VASP's r²SCAN+rVV10 gave after the learned potential's quench.", "known_error": "It was 4% from the measured density (root mean square) in 45 oxide glasses and dense films.", "g_per_cm3": 3.09}, "thermal_conductivity": {"method": "Calculated by the harmonic theory of Allen and Feldman, in r²SCAN+rVV10 without spin, by our plane-wave PAW DFT code. That relaxed the cell's atoms again at its volume, to 0.003 eV/Å, and found its force constants by perturbation theory, at 500 eV and Γ. They were interpolated to 4×4×4 wavevectors, with the long-ranged forces of the Born charges. A mode's diffusivity sums its couplings to the others by the heat flux, and we gave that sum's delta function a Gaussian's standard deviation of 1.6 meV, which is four spacings of the lower half of the modes. The modes have Bose–Einstein statistics, and the structure is frozen at every temperature. Anharmonicity, the long free paths of sound waves, any electrons' heat and a film's interfaces are left out.", "known_error": "It usually reads low, and it failed its check on films. For about 55 bulk oxide glasses at room temperature, it gave a median 0.8 of the measured value, and 0.65 to 1.1 for eight in ten. About a quarter of those were measured as diffusivities, which we multiplied by our own heat capacities. For 19 oxide and nitride films the median was 0.8 too, but that range was 0.5 to 1.6, and it predicted the changes between one laboratory's films no better than assuming none. In–Zn and In–Ga–Zn oxides read 0.45 to 0.75, and no oxide of Hf or Zr could be checked. Other temperatures are nearly unchecked, and the cold values can be much lower still, as Si₃N₄'s was at 100 K.", "at_300_k_w_per_m_k": 1.32, "along_x_y_and_z_at_300_k_w_per_m_k": [1.49, 1.34, 1.13], "by_temperature_w_per_m_k": {"100 K": 0.502, "150 K": 0.797, "200 K": 1.02, "250 K": 1.19, "300 K": 1.32, "400 K": 1.48, "500 K": 1.58, "600 K": 1.64}}, "dielectric_response": {"method": "Perturbation theory in r²SCAN+rVV10 by our DFT code, on a shifted 2×2×2 mesh, with the ions' part from the harmonic modes at Γ. One soft mode can dominate that part in a cell.", "known_error": "These weren't themselves checked against measurements. In 356 oxide cells both constants were a median 2% above those of a method in VASP, whose static constant erred by about 25% against measured oxides. That one was 1.6 to 1.8 times too high for five of nine films with much La or Zr, and only 0.4 to 0.6 of the four highest measured constants, those of Nb₂O₅, SrTa₂O₆, LaLuO₃ and a bismuth borate.", "electronic_dielectric_constant": 2.73, "static_dielectric_constant": 7.79, "mean_born_charges_e": {"Al": 2.83, "O": -1.79, "Si": 3.17}}, "run_times": ["r²SCAN+rVV10 relaxation, perturbation theory with a field and Allen–Feldman sums in our DFT code (100 atoms): 335 s on 16 vCPUs (AMD EPYC)."]}